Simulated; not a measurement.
{"material": "amorphous Al₈₀Ca₂₀ oxynitride with 41% N", "nominal_atomic_percent": {"Al": 37.01, "Ca": 9.25, "N": 22.03, "O": 31.71}, "how_its_cells_were_made": "The learned potential PET-MAD-S 1.6 cooled 6 melts of about 98 atoms (starting temperature 3400 to 4100 K) at 75 to 89 K/ps, with its pressure corrected to DFT's, to 45% of their starting temperature, and then to 300 K in a few ps. VASP, in r²SCAN+rVV10 without spin, then relaxed each glass's atoms and volume at 0 K. Springs kept the hot anions from pairing. So fast a quench leaves more disorder than a real glass has, and the composition may really crystallise or unmix.", "cell": "Number 3 of 6. One cell's values scatter about the glass's.", "atoms_in_the_cell": {"Al": 36, "Ca": 9, "N": 22, "O": 30}, "structure": {"method": "A learned potential's quench, last relaxed in r²SCAN+rVV10 by our DFT code.", "cubic_cell_side_angstrom": 10.573, "positions_angstrom": {"Al": [[4.98, 1.79, 2.49], [10.18, 7.77, 10.54], [2.64, 9.53, 5.6], [6.07, 3.58, 8.55], [5.05, 9.97, 4.06], [9.4, 6.37, 5.36], [3.84, 3.49, 0.17], [1.64, 5.09, 3.82], [1.1, 0.91, 7.11], [3.48, 1.97, 7.98], [7.52, 2.19, 0.61], [7.47, 8.37, 4.13], [5.0, 7.44, 6.09], [2.0, 8.75, 8.46], [4.38, 4.94, 2.75], [5.73, 9.9, 7.04], [9.24, 4.93, 10.55], [5.88, 7.54, 1.84], [6.59, 5.19, 0.46], [4.03, 4.99, 5.67], [1.49, 5.24, 1.23], [8.63, 0.92, 5.96], [8.51, 3.69, 5.7], [2.19, 0.72, 9.95], [7.24, 7.4, 9.31], [5.01, 8.49, 9.48], [8.55, 5.03, 8.07], [7.72, 0.89, 3.4], [5.2, 0.96, 9.6], [6.63, 5.6, 4.0], [1.2, 3.38, 9.37], [3.23, 7.59, 3.43], [1.87, 6.84, 5.89], [1.32, 3.88, 6.42], [0.27, 6.06, 8.23], [3.73, 9.89, 1.32]], "Ca": [[9.17, 1.96, 8.79], [9.22, 3.66, 2.99], [0.04, 0.49, 1.22], [7.89, 9.62, 0.88], [5.92, 2.21, 5.88], [10.49, 8.81, 3.42], [2.51, 1.95, 3.92], [3.74, 5.73, 8.89], [8.94, 8.88, 7.36]], "N": [[9.91, 0.52, 7.08], [7.83, 5.71, 9.61], [4.53, 8.72, 2.6], [9.39, 6.42, 7.18], [6.64, 1.36, 1.98], [5.29, 4.38, 10.03], [4.52, 9.31, 5.73], [3.49, 6.74, 5.07], [6.2, 8.38, 7.98], [10.21, 4.41, 9.02], [1.75, 2.65, 7.68], [5.96, 7.47, 0.05], [3.66, 1.88, 9.87], [5.95, 5.73, 2.24], [2.52, 4.04, 5.05], [2.11, 10.54, 8.31], [2.3, 4.46, 10.38], [7.58, 3.63, 7.36], [2.74, 5.97, 2.52], [8.29, 5.14, 4.54], [8.13, 3.88, 0.96], [8.06, 2.14, 4.74]], "O": [[1.72, 8.39, 6.68], [5.22, 4.49, 4.41], [9.32, 0.24, 3.07], [6.84, 10.01, 4.09], [1.98, 0.59, 5.57], [3.56, 0.84, 2.11], [0.72, 7.59, 9.12], [10.18, 8.89, 1.24], [2.16, 9.95, 0.51], [0.82, 1.85, 10.2], [7.49, 8.04, 2.44], [10.46, 6.1, 0.72], [8.98, 8.11, 4.97], [4.9, 5.87, 6.97], [6.32, 7.21, 4.84], [3.44, 7.95, 8.99], [0.59, 6.35, 4.7], [8.75, 1.0, 0.16], [4.96, 10.02, 10.47], [8.72, 8.36, 9.65], [4.8, 1.22, 4.21], [4.17, 3.34, 2.01], [7.22, 0.15, 6.62], [6.61, 2.02, 9.56], [4.63, 3.25, 7.42], [4.89, 0.69, 7.84], [1.67, 5.61, 7.22], [10.27, 3.71, 5.83], [0.8, 4.16, 2.56], [2.1, 8.87, 4.0]]}}, "density": {"method": "The volume that VASP's r²SCAN+rVV10 gave after the learned potential's quench.", "known_error": "It was 4% from the measured density (root mean square) in 45 oxide glasses and dense films.", "g_per_cm3": 2.98}, "thermal_conductivity": {"method": "Calculated by the harmonic theory of Allen and Feldman, in r²SCAN+rVV10 without spin, by our plane-wave PAW DFT code. That relaxed the cell's atoms again at its volume, to 0.003 eV/Å, and found its force constants by perturbation theory, at 500 eV and Γ. They were interpolated to 4×4×4 wavevectors, with the long-ranged forces of the Born charges. A mode's diffusivity sums its couplings to the others by the heat flux, and we gave that sum's delta function a Gaussian's standard deviation of 1.5 meV, which is four spacings of the lower half of the modes. The modes have Bose–Einstein statistics, and the structure is frozen at every temperature. Anharmonicity, the long free paths of sound waves, any electrons' heat and a film's interfaces are left out.", "known_error": "It usually reads low, and it failed its check on films. For about 55 bulk oxide glasses at room temperature, it gave a median 0.8 of the measured value, and 0.65 to 1.1 for eight in ten. About a quarter of those were measured as diffusivities, which we multiplied by our own heat capacities. For 19 oxide and nitride films the median was 0.8 too, but that range was 0.5 to 1.6, and it predicted the changes between one laboratory's films no better than assuming none. In–Zn and In–Ga–Zn oxides read 0.45 to 0.75, and no oxide of Hf or Zr could be checked. Other temperatures are nearly unchecked, and the cold values can be much lower still, as Si₃N₄'s was at 100 K.", "at_300_k_w_per_m_k": 1.26, "along_x_y_and_z_at_300_k_w_per_m_k": [1.26, 1.26, 1.25], "by_temperature_w_per_m_k": {"100 K": 0.519, "150 K": 0.799, "200 K": 1.0, "250 K": 1.15, "300 K": 1.26, "400 K": 1.39, "500 K": 1.47, "600 K": 1.51}}, "dielectric_response": {"method": "Perturbation theory in r²SCAN+rVV10 by our DFT code, on a shifted 2×2×2 mesh, with the ions' part from the harmonic modes at Γ. One soft mode can dominate that part in a cell.", "known_error": "These weren't themselves checked against measurements. In 356 oxide cells both constants were a median 2% above those of a method in VASP, whose static constant erred by about 25% against measured oxides. That one was 1.6 to 1.8 times too high for five of nine films with much La or Zr, and only 0.4 to 0.6 of the four highest measured constants, those of Nb₂O₅, SrTa₂O₆, LaLuO₃ and a bismuth borate.", "electronic_dielectric_constant": 3.47, "static_dielectric_constant": 10.8, "mean_born_charges_e": {"Al": 2.55, "Ca": 2.37, "N": -2.34, "O": -2.05}}, "run_times": ["r²SCAN+rVV10 relaxation, perturbation theory with a field and Allen–Feldman sums in our DFT code (97 atoms): 497 s on 16 vCPUs (AMD EPYC)."]}